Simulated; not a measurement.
{"formula": "Be2C", "space_group": "Fm-3m", "property": "point defect", "of": {"defect": "Cu on Be's site"}, "method": {"name": "r²SCAN supercell at one k-point, searched from several starting structures in PBEsol, corrected for its size, and set against HSE06's band edges", "program": "VASP 6.6.1, with our DFT code for the band edges and the permittivity, and pydefect 0.10.1 for the correction", "known_error": "Twenty-four acceptors' levels were 0.26 eV from measured ones on average, and mostly too deep; formation energies were 0.5 eV off for Schottky and Frenkel pairs, nearly all in halides, and a like calculation of neutral oxygen vacancies was 0.8 eV off."}, "notes": ["Aligned by the mean electrostatic potential, HSE06's valence-band top lies 0.45 eV below r²SCAN's, and its conduction-band bottom 0.06 eV below r²SCAN's, whose gap is 1.52 eV with the supercell's settings. Unless it is said below, a deep level stays put while those edges move, so its depth changes by that edge's shift.", "Where Cu has a partly filled d or f shell, its levels are less sure, since r²SCAN misplaces such a shell.", "Only the nearest neighbours are listed, so longer bonds may be left out.", "The remaining notes are on the crystal's structure and ground state.", "The gap in r²SCAN is typically 20 to 30% too narrow, by our tests."], "structure": {"cell": {"a": 4.321}, "sites": [["Be", "8c", 0.25, 0.25, 0.25], ["C", "4a", 0, 0, 0]], "relaxed_in": "r²SCAN", "starting_structure": "a measured one from the Crystallography Open Database"}, "values": {"host_band_gap_eV": 1.91, "stable_charges": [0, -1], "transition_levels": [{"charges": "0/-1", "above_valence_band_eV": 0.05, "below_conduction_band_eV": 1.86, "kind": "shallow acceptor"}], "formation_energy_with_fermi_level_at_valence_band_top_eV": {"0": 3.23, "-1": 3.28}, "formation_energy_with_fermi_level_in_mid_gap_eV": 2.32, "growth_for_these_energies": {"favours_the_defect": "most", "chemical_potentials_from_elements_at_0_K_eV": {"Cu": 0.0, "Be": -0.43}, "in_equilibrium_with": ["elemental C", "elemental Cu"]}}, "ground_state": {"method": "r²SCAN", "program": "our DFT code", "energy_above_hull_meV_per_atom": 0, "magnetic_order": "none"}, "notes_on_the_results": {"notes": ["Charges from +1 to −3 were calculated, in a supercell of 108 atoms whose images lie 9.7 Å apart. There, at one mean-value k-point, away from Γ, VASP relaxed 15 defect structures with PBEsol, and then, with r²SCAN, the best at each charge that the defect held. A relaxation stops, often at its first step in the second functional, once it is predicted to gain under 4 meV more in the first or 8 meV in the second, and that gain is counted. One that runs out of steps may have up to 50 meV left. The size correction (after Kumagai and Oba) uses a static permittivity of 14.5.", "The level (0/−1) is shallow: no deeper state of its hole was found by a search that began in PBEsol, and a hydrogen-like model with a calculated band mass of 0.74 free-electron masses binds it by roughly 0.048 eV.", "At a charge of −1, it has 4 C at 2.01 Å and 6 Be at 2.17 Å, where Be had 4 C at 1.87 Å and 6 Be at 2.16 Å."]}, "run_times": {"this_property": ["Our DFT code, r²SCAN single point (3 atoms, 432 k-points): 4 s on 4 vCPUs (AMD EPYC).", "Our DFT code, HSE06 single point with band energies (3 atoms, 432 k-points, bands at 1 k-point): 5 s on 16 vCPUs (AMD EPYC).", "Our DFT code, r²SCAN single point with band energies (3 atoms, 10×10×10 k-mesh, bands at 4 k-points): 4 s on 4 vCPUs (AMD EPYC).", "Our DFT code, r²SCAN DFPT Γ-point phonons, permittivity and Born charges with their ground state (3 atoms, 432 k-points, further k-points of its own for the field's response): 6 s on 4 vCPUs (AMD EPYC).", "pydefect, finite-size charge corrections, 14 runs: 2 to 3 s each on 4 vCPUs, summing to 30 s.", "Its runs, timed or not, include those on the perfect crystal, and any on an element, but not those behind its hull of competing phases."]}}